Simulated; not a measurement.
{"formula": "NaCl·H2O", "space_group": "Pmma", "property": "spin–orbit splittings at the band edges", "method": {"name": "r²SCAN with spin–orbit coupling", "program": "dft", "known_error": "In our tests on 11 semiconductors with no atom heavier than tellurium, r²SCAN's split-off energies were typically 5% under the measured ones (in Carrier and Wei, arXiv:cond-mat/0403409), while its gaps are usually too narrow, and its spin splittings have had only one test against measurement (Sakano et al., arXiv:1205.3005)."}, "notes": ["The bands, and so the gap, were made self-consistent with spin–orbit coupling, with no atom moved.", "The crystal has an inversion, which with time reversal keeps every level twofold, so no band's spins are split.", "Coordinates of k are in the reciprocal axes of the conventional cell.", "The remaining notes are on the crystal's structure and ground state.", "The gap in r²SCAN+rVV10 is typically 20 to 30% too narrow, by our tests."], "values": {"r²SCAN_gap_without_the_coupling_eV": 5.8, "r²SCAN_gap_with_the_coupling_eV": 5.8, "valence_top_at": "zone-boundary point k = (0, 0.5, 0)", "conduction_bottom_at": "Γ", "valence_spin_splitting_meV": 0, "valence_spin_splitting_coefficient_α_eV_Å": 0, "conduction_spin_splitting_meV": 0, "conduction_spin_splitting_coefficient_α_eV_Å": 0}, "structure": {"cell": {"a": 6.556, "b": 3.981, "c": 5.249}, "sites": [["Na", "2a", 0, 0, 0], ["O", "2e", 0.25, 0, 0.3182], ["H", "4k", 0.25, 0.1901, 0.4355], ["Cl", "2f", 0.25, 0.5, 0.7847]], "relaxed_in": "r²SCAN+rVV10", "starting_structure": "a calculated one, made by putting other elements into a structure from the Materials Project or the Crystallography Open Database and relaxing it with the learned potential PET-OMat"}, "ground_state": {"method": "r²SCAN+rVV10", "program": "dft", "energy_above_hull_meV_per_atom": 14, "magnetic_order": "none"}, "notes_on_the_results": {"notes": ["Without the coupling, neither edge is a threefold level that lies clear of the other bands, so no split-off energy is given."]}, "run_times": {"this_property": ["r²SCAN single point, 2 runs (10 atoms): 6 s (280 k-points) and 7 s (72 k-points) on 4 vCPUs (Intel Xeon).", "r²SCAN single point with band energies, 2 runs (10 atoms, 72 k-points): 7 s (bands at 18 k-points) and 10 s (bands at 112 k-points) on 4 vCPUs (Intel Xeon).", "r²SCAN+SOC single point with band energies (10 atoms, 72 k-points, with a search for the band edges over many further k-points): 5 s on 16 vCPUs (AMD EPYC).", "Together these used 3.3 vCPU-minutes."]}}